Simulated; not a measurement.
{"material": "amorphous As₂₀Te₆₀S₁₃Se₇", "nominal_atomic_percent": {"As": 20.0, "S": 13.0, "Se": 7.0, "Te": 60.0}, "how_its_cells_were_made": "A learned potential (a NEP) cooled 6 melts of about 100 atoms (starting temperature 1200 K) at 0.7 K/ps, under 0.3 GPa, and another, PET-MAD, annealed them. VASP, in r²SCAN+rVV10 without spin, then relaxed each glass's atoms and volume at 0 K. The melts were cooled under a load, which was chosen to bring six trial glasses near their measured densities. So fast a quench leaves more disorder than a real glass has, and the composition may really crystallise or unmix.", "cell": "Number 4 of 6. One cell's values scatter about the glass's.", "atoms_in_the_cell": {"As": 20, "S": 13, "Se": 7, "Te": 60}, "structure": {"method": "A learned potential's quench, last relaxed in r²SCAN+rVV10 by our DFT code.", "cubic_cell_side_angstrom": 14.91, "positions_angstrom": {"As": [[14.69, 8.81, 11.12], [12.59, 1.47, 0.2], [1.72, 10.37, 9.06], [2.76, 0.82, 3.17], [6.02, 10.05, 8.38], [5.51, 8.46, 5.56], [9.48, 9.84, 2.61], [1.13, 0.93, 14.9], [12.84, 4.82, 14.56], [14.45, 0.38, 12.23], [4.2, 8.53, 7.65], [11.7, 7.43, 12.41], [6.98, 8.5, 1.26], [5.25, 13.36, 2.43], [11.44, 6.06, 2.82], [0.1, 2.27, 9.14], [8.45, 4.75, 12.91], [11.13, 9.69, 5.38], [7.4, 8.05, 9.06], [13.22, 9.03, 3.94]], "S": [[2.81, 10.3, 7.11], [11.34, 6.49, 14.45], [7.05, 10.14, 2.83], [12.82, 4.46, 1.87], [11.49, 3.05, 13.85], [9.75, 8.27, 4.28], [4.01, 13.12, 4.43], [9.37, 8.9, 8.23], [13.05, 6.78, 4.29], [10.31, 11.37, 4.04], [3.4, 9.94, 10.55], [12.65, 14.78, 13.54], [6.71, 10.27, 6.21]], "Se": [[1.33, 9.58, 3.61], [13.99, 6.69, 12.02], [7.89, 1.11, 3.92], [4.89, 0.8, 2.08], [12.28, 9.25, 1.79], [1.06, 8.03, 9.23], [1.86, 2.53, 1.71]], "Te": [[10.28, 6.94, 7.12], [7.56, 2.5, 11.72], [3.35, 9.38, 14.76], [6.51, 14.67, 9.61], [10.54, 0.28, 1.41], [6.95, 4.11, 9.36], [6.5, 4.16, 1.79], [11.52, 0.82, 6.42], [13.06, 14.36, 9.99], [14.41, 2.93, 11.6], [10.12, 12.1, 14.68], [7.72, 13.54, 3.27], [12.47, 9.61, 9.84], [13.82, 12.25, 6.17], [13.55, 11.82, 1.46], [8.46, 1.26, 6.37], [5.55, 1.07, 7.31], [8.61, 11.18, 10.91], [7.7, 1.19, 14.54], [3.13, 2.4, 5.27], [6.28, 6.13, 13.21], [0.94, 13.6, 1.45], [4.36, 12.06, 11.33], [9.21, 9.63, 13.66], [12.17, 14.17, 3.58], [0.63, 4.68, 8.21], [1.21, 5.63, 3.7], [12.42, 12.0, 11.42], [10.52, 5.64, 10.82], [2.49, 5.18, 14.32], [3.21, 0.83, 13.28], [4.77, 5.57, 10.23], [8.59, 13.46, 12.72], [8.36, 12.8, 8.54], [12.41, 6.53, 8.88], [5.4, 13.27, 6.36], [3.82, 4.74, 3.98], [1.62, 13.8, 9.14], [2.63, 1.49, 9.12], [4.58, 7.5, 1.96], [0.35, 12.04, 12.5], [10.14, 4.35, 4.4], [7.69, 5.73, 3.76], [2.69, 7.39, 12.68], [10.6, 0.8, 10.59], [14.36, 10.14, 14.26], [2.96, 12.13, 13.78], [4.74, 3.71, 13.58], [14.12, 1.18, 3.6], [5.77, 14.21, 13.51], [8.94, 3.85, 0.5], [1.46, 7.76, 5.41], [6.31, 9.85, 14.0], [3.88, 9.99, 3.14], [0.49, 14.44, 6.6], [6.89, 6.57, 6.92], [12.96, 3.14, 5.29], [3.35, 4.67, 7.92], [11.34, 2.61, 8.66], [11.3, 12.81, 7.44]]}}, "density": {"method": "The volume that VASP's r²SCAN+rVV10 gave after the learned potential's quench.", "known_error": "It was about 4% under the measured density in 32 chalcogenide glasses and films.", "g_per_cm3": 5.07}, "thermal_conductivity": {"method": "Calculated by the harmonic theory of Allen and Feldman, in r²SCAN+rVV10 without spin, by our plane-wave PAW DFT code. That relaxed the cell's atoms again at its volume, to 0.003 eV/Å, and found its force constants by perturbation theory, at 300 eV and Γ. They were interpolated to 4×4×4 wavevectors, with the long-ranged forces of the Born charges. A mode's diffusivity sums its couplings to the others by the heat flux, and we gave that sum's delta function a Gaussian's standard deviation of 0.31 meV, which is four spacings of the lower half of the modes. The modes have Bose–Einstein statistics, and the structure is frozen at every temperature. Anharmonicity, the long free paths of sound waves, any electrons' heat and a film's interfaces are left out.", "known_error": "It usually reads low, and it failed its check on changes. For about 35 chalcogenide glasses and films at room temperature, it gave a median of about 0.75 of the measured value, and 0.6 to 1.15 for eight in ten. Most bulk selenides read about 0.7, as did Ge₂Sb₂Te₅, the best-measured film, while one laboratory's films and two Te-rich glasses mostly read high. It followed the changes among bulk Ge–Ga–Se glasses, but among like tellurides it did worse than assuming none. Other temperatures are unchecked, and many such glasses soften or crystallise below 600 K.", "at_300_k_w_per_m_k": 0.13, "along_x_y_and_z_at_300_k_w_per_m_k": [0.142, 0.117, 0.13], "by_temperature_w_per_m_k": {"100 K": 0.122, "150 K": 0.127, "200 K": 0.128, "250 K": 0.129, "300 K": 0.13, "400 K": 0.13, "500 K": 0.13, "600 K": 0.13}}, "dielectric_response": {"method": "Perturbation theory in r²SCAN+rVV10 by our DFT code, on one shifted k-point, with the ions' part from the harmonic modes at Γ. One soft mode can dominate that part in a cell.", "known_error": "These weren't checked against measurements, and defect levels in a quenched cell's gap can inflate them. In 99 chalcogenide cells the electronic constant was a median 6% above that of a method in VASP, and the static one 9%. In this cell, the program warned that the k-points may be too few for this response.", "electronic_dielectric_constant": 16.0, "static_dielectric_constant": 34.4, "mean_born_charges_e": {"As": 1.55, "S": -1.75, "Se": -1.16, "Te": 0.0}}, "run_times": ["r²SCAN+rVV10 relaxation, perturbation theory with a field and Allen–Feldman sums in our DFT code (100 atoms): 1,408 s on 16 vCPUs (AMD EPYC)."]}